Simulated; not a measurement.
{"formula": "Sr4V2O4(Se2O5)(SeO3)4", "space_group": "Fdd2", "property": "the gap and the moments in a hybrid functional", "method": {"name": "a hybrid functional, starting from the crystal as relaxed in r²SCAN", "program": "dft", "settings": {"hybrid": "r2SCANh"}, "run_in": "r²SCANh", "as_run": ["The DFT code calculated the crystal as relaxed in r²SCAN, with no atom moved, in r²SCANh, which has 10% exact exchange at every range, with the rest of exchange and correlation from r²SCAN."], "in_general": "Bands and any moments are made self-consistent in the hybrid from the ground state's magnetic order, with atoms held and without spin–orbit coupling. The less a crystal screens, the more exact exchange it needs. In our tests against 125 nonmagnetic solids' measured gaps, HSE06 was mostly nearer where PBE0 gave under 5 eV, which averaged 0.5 too wide. PBE0 was nearer above. Beyond 6.5 eV both fell short. The DFT code gives the levels and the moments, and our own scripts find the band edges among them."}, "notes": ["The DFT code calculated the crystal as relaxed in r²SCAN, with no atom moved, in r²SCANh, which has 10% exact exchange at every range, with the rest of exchange and correlation from r²SCAN."], "structure": {"cell": {"a": 12.15, "b": 25.342, "c": 12.896}, "sites": [["Sr", "16b", 0.1076, 0.2142, 0], ["Sr", "16b", 0.1209, 0.3775, 0.9769], ["V", "16b", 0.1072, 0.1303, 0.2554], ["Se", "16b", 0.0992, 0.0617, 0.9579], ["Se", "16b", 0.1082, 0.4497, 0.7235], ["Se", "16b", 0.1233, 0.0235, 0.507], ["O", "8a", 0, 0, 0.44], ["O", "16b", 0.0156, 0.4236, 0.5312], ["O", "16b", 0.0339, 0.4056, 0.7978], ["O", "16b", 0.0388, 0.2131, 0.5551], ["O", "16b", 0.0474, 0.0524, 0.8367], ["O", "16b", 0.0585, 0.165, 0.1596], ["O", "16b", 0.0696, 0.0504, 0.6146], ["O", "16b", 0.0703, 0.1546, 0.3978], ["O", "16b", 0.0768, 0.2166, 0.802], ["O", "16b", 0.0808, 0.3279, 0.46], ["O", "16b", 0.0871, 0.3706, 0.1891]], "relaxed_in": "r²SCAN", "starting_structure": "a measured one from the Crystallography Open Database"}, "values": {"band_gap_by_r²SCANh_in_eV": 3.83}, "notes_on_the_results": {"notes": ["Band gap (r²SCANh): 3.83 eV, direct, at Γ. The conduction bands are as low at the zone-boundary point k = (0.5, 0.5, 0.5), to within 0.01 eV. r²SCAN's own gap is 3.00 eV, and direct. Here k is in the reciprocal axes of the conventional cell."]}, "run_times": {"this_calculation": ["r²SCANh single point with band energies (66 atoms, 9 k-points, bands at 4 k-points): 2.3 min on 32 vCPUs (AMD EPYC)."]}}